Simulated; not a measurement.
{"formula": "Ti6Ir7Ga16", "space_group": "Fm-3m", "property": "core-level shift in X-ray photoemission", "of": {"line": "Ga 2p", "reference": "gallium, in space group 64"}, "method": {"name": "r²SCAN without spin–orbit coupling, with a core electron lifted to the Fermi level on one atom in a supercell of 29 atoms, and the valence electrons relaxed (ΔSCF). Our own script subtracts the reference crystal's result", "program": "VASP 6.6.1", "known_error": "In our tests on 43 lines of metals it missed the measured shifts by 0.3 eV on average, and Pd's and Pt's in intermetallics were about 0.6 too high."}, "notes": ["The sites of Ga are numbered as the structure lists them, and a value without a site is the mean over its atoms.", "A positive shift is a higher binding energy than the reference's. The initial-state part is from the level's depth in the ground state, and the screening part is positive where the hole is screened less well than in the reference. Satellites, vibrations and surfaces are left out.", "The level's depth is from the crystal's own cell, and the screening part from two runs of the supercell with the same settings, with the hole and without. There the hole's atom is a species of its own, and the others may have softer PAW files.", "The reference was calculated at its measured structure."], "structure": {"cell": {"a": 12.125}, "sites": [["Ti", "24e", 0.3164, 0, 0], ["Ir", "4a", 0, 0, 0], ["Ir", "24d", 0, 0.25, 0.25], ["Ga", "32f", 0.1224, 0.1224, 0.1224], ["Ga", "32f", 0.3491, 0.3491, 0.3491]], "relaxed_in": "r²SCAN", "starting_structure": "a calculated one from the Materials Project"}, "values": {"binding_energy_from_the_fermi_level_eV": 1116.19, "binding_energy_shift_eV": -0.21, "initial_state_part_eV": -0.38, "screening_part_eV": 0.17, "binding_energy_from_the_fermi_level_by_site_eV": {"Ga1": 1116.43, "Ga2": 1115.95}, "binding_energy_shift_by_site_eV": {"Ga1": 0.03, "Ga2": -0.45}, "initial_state_part_by_site_eV": {"Ga1": -0.23, "Ga2": -0.52}, "screening_part_by_site_eV": {"Ga1": 0.27, "Ga2": 0.07}, "counted_from": "the Fermi level", "reference_counted_from": "the Fermi level"}, "ground_state": {"method": "r²SCAN", "program": "our DFT code", "energy_above_hull_meV_per_atom": 74, "magnetic_order": "none"}, "run_times": {"this_property": ["VASP, r²SCAN ground state with its core levels, 2 runs: 2.0 min (4 atoms, 2,700 k-points) and 6.8 min (29 atoms, 6×6×6 k-mesh) on 16 vCPUs.", "VASP, r²SCAN ΔSCF core-level binding energy from a ground state and a core-hole run, 3 runs: from 2.7 min (32 atoms, 36 k-points) to 5.8 min (29 atoms, 4×4×4 k-mesh) on 16 vCPUs, summing to 13 min.", "Together these used 5.7 vCPU-hours.", "Its runs, timed or not, include those on its reference."]}}